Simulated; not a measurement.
{"formula": "ZnS", "space_group": "P3m1", "property": "refractive index and optical absorption", "method": {"name": "r²SCAN by independent particles, moved to HSE06's gap, without excitons, local fields, phonons or spin–orbit coupling", "program": "dft", "known_error": "In our tests on 54 crystals with direct gaps over 1.2 eV, it missed the refractive index measured below the gap by 3% on average, while Abbe numbers were about a quarter too high, and absorption near the edge was often only half the measured."}, "notes": ["The onsets share the error of HSE06's gap. In our tests on 150 semiconductors to which it gave 1 to 4 eV, HSE06 missed the measured gap by 0.3 eV on average, and was up to about 1 eV too narrow in ionic ones.", "The remaining notes are on the crystal's structure and ground state.", "The gap in r²SCAN is typically 20 to 30% too narrow, by our tests."], "structure": {"cell": {"a": 3.81, "c": 24.913}, "sites": [["Zn", "1a", 0, 0, 0], ["Zn", "1a", 0, 0, 0.2504], ["Zn", "1a", 0, 0, 0.6253], ["Zn", "1b", "1/3", "2/3", 0.1251], ["Zn", "1b", "1/3", "2/3", 0.3755], ["Zn", "1b", "1/3", "2/3", 0.7502], ["Zn", "1c", "2/3", "1/3", 0.5004], ["Zn", "1c", "2/3", "1/3", 0.8751], ["S", "1a", 0, 0, 0.0937], ["S", "1a", 0, 0, 0.3442], ["S", "1a", 0, 0, 0.7189], ["S", "1b", "1/3", "2/3", 0.2189], ["S", "1b", "1/3", "2/3", 0.4691], ["S", "1b", "1/3", "2/3", 0.8439], ["S", "1c", "2/3", "1/3", 0.594], ["S", "1c", "2/3", "1/3", 0.9688]], "relaxed_in": "r²SCAN", "starting_structure": "a calculated one from the Materials Project"}, "values": {"refractive_index_at_long_wavelengths": 2.28, "electronic_permittivity": 5.21, "refractive_index_at_589_nm": 2.37, "birefringence_at_long_wavelengths": 0.004, "birefringence_at_589_nm": 0.005, "abbe_number": 20, "onset_of_direct_absorption_at_1_per_μm_eV": 3.42, "onset_above_band_gap_eV": 0.03, "onset_of_direct_absorption_at_10_per_μm_eV": 4.6, "direct_absorption_at_589_nm_per_μm": 0, "efficiency_of_an_ideal_solar_cell_0.5_μm_thick_by_direct_absorption_percent": 1.6}, "measured": ["Measured on ZnS (phase not stated): electronic permittivity 5.1 (square of refractive index).", "Measured on ZnS (zincblende, F-43m): electronic permittivity 5.07.", "Measured on ZnS (F-43m): electronic permittivity 5.13.", "Measured on ZnS (zincblende, F-43m): refractive index 2.3.", "Measured on ZnS (phase not stated): refractive index 2.4 (approximate).", "Measured on ZnS (β, cubic, F-43m): refractive index 2.368 (single crystal, at 589 nm).", "Measured on ZnS (wurtzite, P63mc): size of the birefringence 0.02.", "Measured on ZnS (wurtzite, P63mc): size of the birefringence 0.004 (single crystal, at 1400 nm)."], "ground_state": {"method": "r²SCAN", "program": "dft", "energy_above_hull_meV_per_atom": 0, "magnetic_order": "none"}, "notes_on_the_results": {"notes": ["Every transition is moved up by 0.67 eV, which makes the least direct gap 3.39 eV, as in HSE06. That is also its band gap.", "The transition across r²SCAN's least direct gap, at Γ, is allowed: its Kane energy 2|p|²/m is 11 eV, as a mean over polarisations. That is summed over the 3 transitions within about 0.03 eV of the lowest.", "The polarisations' onsets lie close together: their spread, from where one reaches 1 per μm to where all do, is 0.02 eV.", "Up to 10 eV, the mean ε₂, smoothed, has peaks of 15 at 7.1 eV and 8.8 at 8.8 eV."]}, "run_times": {"this_property": ["HSE06 single point (16 atoms, 36 k-points): 51 s on 16 vCPUs (Intel Xeon).", "r²SCAN single point with independent-particle optics, 2 runs (16 atoms, 144 k-points): 26 s (1 k-point for the optics, 29 empty bands) and 5.5 min (61 empty bands) on 4 vCPUs (AMD EPYC).", "Together these used 37 vCPU-minutes."]}}